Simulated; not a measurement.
{"formula": "Cs2HgCl", "space_group": "Cmcm", "property": "plasma frequency and Fermi velocity", "method": {"name": "r²SCAN+rVV10", "program": "The DFT code and BoltzTraP2 26.3.1", "known_error": "In our tests on 28 metals, its plasma frequencies missed the measured ones by 13% in the median and were mostly too high, most of all in the magnets Fe and FeSn, at 1.7 and 2.6 times the measured."}, "notes": ["BoltzTraP2 interpolated the bands from 1911 irreducible k-points. The sums over the Fermi surface are at 300 K, without spin–orbit coupling. The plasma frequency is Drude's, unscreened. All electrons are taken to have one mean free path λ, which isn't calculated. Correlations that make electrons heavier are left out."], "values": {"plasma_frequency_eV": 2.14, "rms_fermi_velocity_1e5_m_per_s": 3.45, "resistivity_times_mean_free_path_1e-16_ohm_m2": 46.5, "lowest_plasma_frequency_eV": 0.49, "highest_plasma_frequency_eV": 3.1, "resistivity_times_mean_free_path_along_best_axis_1e-16_ohm_m2": 24.2, "resistivity_times_mean_free_path_along_worst_axis_1e-16_ohm_m2": 483}, "structure": {"cell": {"a": 5.014, "b": 28.802, "c": 4.981}, "sites": [["Cs", "4c", 0, 0.0744, 0.25], ["Cs", "4c", 0, 0.3122, 0.25], ["Hg", "4c", 0, 0.4717, 0.25], ["Cl", "4c", 0, 0.1941, 0.25]], "relaxed_in": "r²SCAN+rVV10", "starting_structure": "a calculated one from the Alexandria database"}, "ground_state": {"method": "r²SCAN+rVV10", "program": "dft", "energy_above_hull_meV_per_atom": 56, "magnetic_order": "none"}, "notes_on_the_results": {"notes": ["The plasma frequency is 3.10 eV along c, 1.96 along a and 0.49 along b, with a root mean square of 2.14. On their own k-mesh, these sums have 0.66 states per eV and atom at the Fermi level.", "The resistivity times λ is 24.2 × 10⁻¹⁶ Ω m² along c, 47.1 along a and 483 along b, with a harmonic mean of 46.5."]}, "run_times": {"this_property": ["r²SCAN+rVV10 single point with band energies, 9 runs (8 atoms, 120 k-points): from 13 s (bands at 282 k-points) to 52 s (bands at 1,911 k-points) on 16 vCPUs (Intel Xeon), summing to 4.6 min.", "BoltzTraP2, band interpolation and Boltzmann transport, 5 runs (8 atoms, 3 bands): from 2 s (125 irreducible k-points) to 16 s (1,911 irreducible k-points) on 4 vCPUs, summing to 27 s.", "Together these used 75 vCPU-minutes."]}}